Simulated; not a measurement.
{"material": "amorphous Ti₆₂Bi₃₈ oxide", "nominal_atomic_percent": {"Bi": 13.52, "O": 64.41, "Ti": 22.06}, "how_its_cells_were_made": "The learned potential PET-MAD-S 1.6 cooled 6 melts of about 103 atoms (starting temperature 3200 to 3900 K) at 71 to 87 K/ps, with its pressure corrected to DFT's, to 45% of their starting temperature, and then to 300 K in a few ps. VASP, in r²SCAN+rVV10 without spin, then relaxed each glass's atoms and volume at 0 K. Springs kept the hot anions from pairing. So fast a quench leaves more disorder than a real glass has, and the composition may really crystallise or unmix.", "cell": "Number 2 of 6. One cell's values scatter about the glass's.", "atoms_in_the_cell": {"Bi": 14, "O": 67, "Ti": 23}, "structure": {"method": "A learned potential's quench, last relaxed in r²SCAN+rVV10 by our DFT code.", "cubic_cell_side_angstrom": 11.049, "positions_angstrom": {"Bi": [[2.02, 4.5, 0.18], [8.36, 4.49, 3.84], [7.07, 4.94, 7.65], [4.19, 9.47, 1.73], [7.45, 0.79, 9.11], [9.23, 9.9, 6.73], [7.04, 3.7, 0.08], [1.33, 0.73, 0.74], [3.74, 3.81, 8.17], [5.65, 1.91, 5.18], [10.17, 3.6, 9.27], [1.65, 8.09, 8.07], [10.13, 0.64, 3.69], [1.59, 1.0, 7.03]], "O": [[7.23, 9.01, 5.44], [2.23, 6.55, 0.79], [10.36, 3.45, 6.75], [3.11, 2.11, 9.35], [6.39, 1.44, 0.31], [4.36, 8.98, 6.14], [0.43, 2.82, 0.3], [3.1, 5.35, 6.05], [4.67, 7.45, 1.04], [7.3, 6.75, 1.48], [10.96, 6.07, 6.96], [3.77, 0.96, 6.05], [4.25, 3.47, 4.28], [8.61, 5.03, 9.81], [7.94, 0.18, 3.63], [5.71, 8.19, 3.28], [8.91, 2.51, 10.71], [5.65, 6.44, 6.39], [10.29, 8.3, 5.3], [8.21, 2.93, 8.09], [8.6, 9.83, 8.87], [6.69, 9.07, 10.6], [2.0, 9.42, 1.23], [2.41, 3.99, 2.4], [6.66, 10.16, 1.78], [3.69, 5.31, 9.72], [8.16, 2.59, 5.03], [7.73, 0.68, 6.95], [10.36, 0.82, 6.55], [10.94, 9.69, 3.31], [1.12, 7.47, 3.29], [1.51, 2.68, 5.57], [5.6, 1.98, 2.84], [3.83, 8.15, 9.52], [8.39, 5.19, 6.0], [1.01, 4.96, 4.6], [5.35, 0.48, 8.76], [9.27, 9.8, 0.46], [10.94, 9.24, 7.99], [6.33, 5.4, 3.88], [9.53, 6.33, 4.18], [8.42, 8.66, 2.92], [3.82, 2.3, 0.88], [10.38, 0.88, 1.61], [10.31, 7.29, 1.52], [6.22, 6.61, 9.55], [8.18, 2.36, 2.12], [3.86, 6.22, 3.79], [4.0, 10.75, 10.69], [2.95, 9.45, 3.71], [8.75, 7.6, 10.43], [1.64, 10.52, 5.57], [5.29, 10.7, 4.18], [9.33, 4.63, 1.34], [0.07, 5.43, 10.47], [8.26, 7.47, 7.44], [2.75, 10.05, 8.15], [5.63, 3.08, 9.56], [5.68, 3.86, 6.33], [5.99, 8.99, 8.15], [0.54, 8.29, 10.34], [10.61, 3.09, 3.18], [5.08, 4.75, 1.54], [0.12, 0.09, 10.03], [1.64, 1.4, 3.07], [1.58, 4.07, 8.09], [1.87, 7.79, 5.73]], "Ti": [[1.1, 7.86, 1.05], [6.9, 9.59, 3.71], [4.34, 9.94, 9.02], [6.93, 1.02, 2.07], [5.8, 6.52, 2.43], [10.32, 9.61, 9.91], [9.58, 6.01, 0.16], [10.03, 7.87, 3.34], [4.24, 3.38, 2.35], [4.54, 1.57, 10.35], [1.29, 9.08, 4.45], [7.42, 8.09, 9.23], [5.95, 8.22, 6.49], [4.59, 6.78, 10.35], [4.74, 5.17, 5.16], [9.89, 2.75, 1.33], [0.83, 4.34, 6.45], [3.78, 10.37, 5.15], [1.35, 3.04, 3.69], [2.2, 6.35, 4.55], [7.93, 8.75, 0.94], [9.52, 6.72, 6.16], [8.95, 2.13, 6.55]]}}, "density": {"method": "The volume that VASP's r²SCAN+rVV10 gave after the learned potential's quench.", "known_error": "It was 4% from the measured density (root mean square) in 45 oxide glasses and dense films.", "g_per_cm3": 6.28}, "thermal_conductivity": {"method": "Calculated by the harmonic theory of Allen and Feldman, in r²SCAN+rVV10 without spin, by our plane-wave PAW DFT code. That relaxed the cell's atoms again at its volume, to 0.003 eV/Å, and found its force constants by perturbation theory, at 500 eV and Γ. They were interpolated to 4×4×4 wavevectors, with the long-ranged forces of the Born charges. A mode's diffusivity sums its couplings to the others by the heat flux, and we gave that sum's delta function a Gaussian's standard deviation of 1 meV, which is four spacings of the lower half of the modes. The modes have Bose–Einstein statistics, and the structure is frozen at every temperature. Anharmonicity, the long free paths of sound waves, any electrons' heat and a film's interfaces are left out.", "known_error": "It usually reads low, and it failed its check on films. For about 55 bulk oxide glasses at room temperature, it gave a median 0.8 of the measured value, and 0.65 to 1.1 for eight in ten. About a quarter of those were measured as diffusivities, which we multiplied by our own heat capacities. For 19 oxide and nitride films the median was 0.8 too, but that range was 0.5 to 1.6, and it predicted the changes between one laboratory's films no better than assuming none. In–Zn and In–Ga–Zn oxides read 0.45 to 0.75, and no oxide of Hf or Zr could be checked. Other temperatures are nearly unchecked, and the cold values can be much lower still, as Si₃N₄'s was at 100 K.", "cautions": ["Some of these results are doubtful; see the notes after them."], "at_300_k_w_per_m_k": 0.858, "along_x_y_and_z_at_300_k_w_per_m_k": [0.906, 0.86, 0.808], "by_temperature_w_per_m_k": {"100 K": 0.403, "150 K": 0.574, "200 K": 0.701, "250 K": 0.792, "300 K": 0.858, "400 K": 0.939, "500 K": 0.985, "600 K": 1.01}, "notes_on_the_results": {"cautions": ["In this cell, some interpolated modes away from Γ are imaginary, and are left out."]}}, "dielectric_response": {"method": "Perturbation theory in r²SCAN+rVV10 by our DFT code, on a shifted 2×2×2 mesh, with the ions' part from the harmonic modes at Γ. One soft mode can dominate that part in a cell.", "known_error": "These weren't themselves checked against measurements. In 356 oxide cells both constants were a median 2% above those of a method in VASP, whose static constant erred by about 25% against measured oxides. That one was 1.6 to 1.8 times too high for five of nine films with much La or Zr, and only 0.4 to 0.6 of the four highest measured constants, those of Nb₂O₅, SrTa₂O₆, LaLuO₃ and a bismuth borate.", "electronic_dielectric_constant": 5.67, "static_dielectric_constant": 42.4, "mean_born_charges_e": {"Bi": 4.67, "O": -2.74, "Ti": 5.13}}, "run_times": ["r²SCAN+rVV10 relaxation, perturbation theory with a field and Allen–Feldman sums in our DFT code (104 atoms): 649 s on 16 vCPUs (AMD EPYC)."]}